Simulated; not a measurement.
{"formula": "Sr2VMoO6", "space_group": "P4/mmm", "property": "band gap", "method": {"name": "HSE06, without phonons or spin–orbit coupling", "program": "our DFT code", "known_error": "In our tests HSE06 left no gap in two magnets that are measured to have one of about 1 eV or more."}, "notes": ["The calculation keeps the crystal's symmetry, so it could miss a gap that needs orbitals or charges to order, or atoms to pair.", "Spin–orbit coupling, which is left out, can open a gap in a partly filled 4d or 5d shell.", "An atomic sphere holds only a third to three quarters of a 4d or 5d ion's spin.", "The remaining notes are on the crystal's structure and ground state.", "In r²SCAN+U, our DFT code puts Mo₂O₃, of which our lists have no measured sample, 0.2 eV per Mo below a mixture of Mo and MoO₂, with the metal at its fitted energy. VASP, whose U acts on other orbitals, puts it 0.1 eV above. So the energy of a reaction in which trivalent Mo changes its valence is unsure by a few tenths of an eV per Mo, which can bear on the energy above the hull.", "r²SCAN+U can choose the wrong magnetic order, or give one to a crystal that really has none.", "A U can give moments to a compound with one d electron that really has none, as it does the metal SrVO₃, and VO₂, whose ions really pair."], "caution": "Some of these results are doubtful; see the notes after them.", "values": {"band_gap_eV": 0.0, "sizes_of_the_largest_moments_within_atomic_spheres_μB": {"Mo": 0.84, "V": 0.82}}, "structure": {"cell": {"a": 3.946, "c": 7.837}, "sites": [["Sr", "2g", 0, 0, 0.2296], ["V", "1c", 0.5, 0.5, 0], ["Mo", "1d", 0.5, 0.5, 0.5], ["O", "2e", 0, 0.5, 0.5], ["O", "2f", 0, 0.5, 0], ["O", "2h", 0.5, 0.5, 0.237]], "relaxed_in": "r²SCAN+U (U = 1 eV on V and 2.7 eV on Mo)", "starting_structure": "a calculated one from the Materials Project"}, "ground_state": {"method": "r²SCAN+U", "program": "our DFT code", "energy_above_hull_meV_per_atom": 24, "band_gap_eV": 0.0, "magnetic_order": "antiferromagnetic"}, "notes_on_the_results": {"notes": ["Those differ slightly, which adds to the error of any difference between the runs, and can by itself fail a check.", "The valence and conduction bands overlap, by at least 0.08 eV.", "HSE06's state is the lower of two that were found with the d or f orbitals filled differently, by 2 meV per atom.", "The remaining notes are on the crystal's structure and ground state.", "Another structure of this formula, one built by analogy with a form of Sr₂MnMoO₆, in space group I4/m, lies 17 meV per atom below the crystal.", "The lowest calculated mixture of competing phases rests on the fitted energy of Mo, with which that metal's compounds are usually off by 0.1 eV for each of its atoms, and seldom by over 0.3. Alloys and other metal-rich compounds of Mo are left out in r²SCAN+U, and one of them might lower the mixture.", "The V and Mo ions lie on a symmetry axis and, by a rough count from the net moment, may have their d level partly filled, and only parallel spins, which gained nothing by it, were started from a Jahn–Teller distortion that alternates from ion to ion. So r²SCAN+U could have missed a gap that needs such a distortion, or an order of the orbitals or charges.", "The crystal comes out as a metal with its U, which suits insulators: a U favours moments, and an order of charges or orbitals that would open a gap can be missed."]}, "run_times": {"this_property": ["Our DFT code, HSE06 single point, 2 runs (20 atoms, 64 k-points, spin-polarised): 50 to 54 s each on 16 vCPUs (Intel Xeon).", "Our DFT code, PBEsol+U single point, 3 runs (20 atoms, 18 k-points, spin-polarised): 18 to 27 s each on 4 vCPUs (Intel Xeon), summing to 65 s.", "Our DFT code, PBEsol+U search for the lowest filling of the orbitals (20 atoms, 18 k-points, spin-polarised, light settings): 4.0 min on 4 vCPUs (Intel Xeon).", "Our DFT code, PBEsol+U single point, 2 runs (20 atoms, 18 k-points, spin-polarised): 9 to 10 s each on 4 vCPUs (Intel Xeon).", "Together these used 49 vCPU-minutes."]}}